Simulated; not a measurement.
{"material": "amorphous Ga₀.₇Zr₀.₃O₁.₆₅ on 4H-SiC", "family": "amorphous insulators on GaN and silicon carbide", "design": {"channel": "4H-SiC", "host": "Ga", "guest": "Zr", "share": 0.3, "nitrogen": 0}, "what": "one periodic stack of amorphous Ga₀.₇Zr₀.₃O₁.₆₅ and 4H-SiC(0001), with two interfaces", "formula": "Ga28Zr12C120H24O78Si120", "method": "Quenched from the melt with the learned potential PET-MAD, and partly relaxed in r²SCAN with the channel's inner planes held. The barriers use this stack's line-up, HSE06 edges for the channel, and dielectric-dependent PBE0 edges for the vibrating glass. The channel is two mirrored halves, whose backs are capped with hydrogen and face each other across a gap.", "check_against_measurements": {"summary": "Barriers for holes were compared with 18 photoemission values from three groups, mostly of simple oxides on GaN. A change of insulator within one group's values was 0.63 eV off, against 1.03 eV for predicting no change, but among the metal oxides alone it was hardly better than predicting no change. Barriers for electrons failed the same check (1.6 eV off, no better than no change), and oxynitrides, the interface's own dipole and the other properties are unchecked.", "properties": {"barrier for holes": {"bar": "missed, with an error in a change of 0.63 eV, where 0.5 was allowed and predicting no change gives 1.03", "least_change_taken_as_resolved": "0.65 eV"}}, "failed": {"barrier for electrons": "an error in a change of 1.63 eV, against a bar of 0.50 and 1.60 for predicting no change"}}, "known_limit": "Against 12 measured cases on GaN and SiC, ten of this method's conduction edges were within about 0.8 eV, as often high as low. MgO's was about 3 eV too low, and that of an oxide of Al and Ti 1.5 eV too high. So a change in the barrier for electrons between insulators was no better than predicting none.", "caveats": ["By our own rule, a cell is partly crystallised if its cations' strongest Bragg peak is over half a perfect crystal's. Glassy ones have 0.15 to 0.4 of it, and some lie between.", "The hybrid's gaps of these glasses can miss those of real films by about 2 eV either way. Silica's is 9.9 eV against a measured 8.9 (Afanas'ev and Stesmans, 2000), and MgO's barriers on GaN are 2.3 eV for holes and 0.1 for electrons, against a measured 1.2 and 2.8 (Supardan and colleagues, 2019)."], "quench_ps": 14.1, "partly_crystallised": false, "strongest_bragg_peak_of_the_cations": 0.378, "barriers_ev": {"electrons": 0.214, "holes": 1.945}, "r2scan_gap_at_one_k_point_ev": 2.777, "largest_force_left_ev_angstrom": 0.056, "structure_from_learned_potential": {"lattice_angstrom": [[9.228, 5.328, 0.0], [-9.228, 5.328, 0.0], [0.0, 0.0, 44.891]], "sites_fractional": [["Si", 0.0014, 0.507, 0.6099], ["Si", 0.1676, 0.8375, 0.6105], ["Si", 0.9987, 0.0049, 0.6106], ["Si", 0.1644, 0.3361, 0.6092], ["Si", 0.3345, 0.6712, 0.6103], ["Si", 0.3298, 0.1688, 0.609], ["Si", 0.497, 0.5013, 0.6109], ["Si", 0.6628, 0.832, 0.6116], ["Si", 0.5001, 0.0032, 0.61], ["Si", 0.6631, 0.3352, 0.6113], ["Si", 0.8301, 0.6714, 0.6118], ["Si", 0.8311, 0.1726, 0.6105], ["C", 0.1683, 0.6716, 0.5963], ["C", 0.3333, 0.0032, 0.5963], ["C", 0.165, 0.1704, 0.5954], ["C", 0.3322, 0.5032, 0.5966], ["C", 0.5, 0.8364, 0.5965], ["C", 0.4982, 0.3363, 0.5966], ["C", 0.6631, 0.6675, 0.5966], ["C", 0.8289, 0.0016, 0.5976], ["C", 0.6648, 0.17, 0.5963], ["C", 0.8316, 0.5032, 0.5976], ["C", 0.9998, 0.8365, 0.5972], ["C", 0.9989, 0.3374, 0.5962], ["Si", 0.167, 0.6676, 0.5543], ["Si", 0.3332, 0.0003, 0.5543], ["Si", 0.1663, 0.1672, 0.554], ["Si", 0.3334, 0.5006, 0.5544], ["Si", 0.5002, 0.8338, 0.5545], ["Si", 0.5, 0.3342, 0.5545], ["Si", 0.666, 0.6668, 0.5547], ["Si", 0.8321, 0.9999, 0.555], ["Si", 0.6663, 0.1673, 0.5544], ["Si", 0.8328, 0.5005, 0.555], ["Si", 0.9999, 0.8337, 0.5549], ["Si", 0.9996, 0.3338, 0.5543], ["C", 0.1667, 0.5, 0.5405], ["C", 0.3333, 0.8333, 0.5405], ["C", 0.1667, 1.0, 0.5405], ["C", 0.3333, 0.3333, 0.5405], ["C", 0.5, 0.6667, 0.5405], ["C", 0.5, 0.1667, 0.5405], ["C", 0.6667, 0.5, 0.5405], ["C", 0.8333, 0.8333, 0.5405], ["C", 0.6667, 1.0, 0.5405], ["C", 0.8333, 0.3333, 0.5405], ["C", 0.0, 0.6667, 0.5405], ["C", 0.0, 0.1667, 0.5405], ["Si", 0.1667, 0.5, 0.4983], ["Si", 0.3333, 0.8333, 0.4983], ["Si", 0.1667, 1.0, 0.4983], ["Si", 0.3333, 0.3333, 0.4983], ["Si", 0.5, 0.6667, 0.4983], ["Si", 0.5, 0.1667, 0.4983], ["Si", 0.6667, 0.5, 0.4983], ["Si", 0.8333, 0.8333, 0.4983], ["Si", 0.6667, 1.0, 0.4983], ["Si", 0.8333, 0.3333, 0.4983], ["Si", 0.0, 0.6667, 0.4983], ["Si", 0.0, 0.1667, 0.4983], ["C", 0.1667, 0.6667, 0.4842], ["C", 0.3333, 0.0, 0.4842], ["C", 0.1667, 0.1667, 0.4842], ["C", 0.3333, 0.5, 0.4842], ["C", 0.5, 0.8333, 0.4842], ["C", 0.5, 0.3333, 0.4842], ["C", 0.6667, 0.6667, 0.4842], ["C", 0.8333, 0.0, 0.4842], ["C", 0.6667, 0.1667, 0.4842], ["C", 0.8333, 0.5, 0.4842], ["C", 0.0, 0.8333, 0.4842], ["C", 0.0, 0.3333, 0.4842], ["Si", 0.1667, 0.6667, 0.4422], ["Si", 0.3333, 0.0, 0.4422], ["Si", 0.1667, 0.1667, 0.4422], ["Si", 0.3333, 0.5, 0.4422], ["Si", 0.5, 0.8333, 0.4422], ["Si", 0.5, 0.3333, 0.4422], ["Si", 0.6667, 0.6667, 0.4422], ["Si", 0.8333, 0.0, 0.4422], ["Si", 0.6667, 0.1667, 0.4422], ["Si", 0.8333, 0.5, 0.4422], ["Si", 0.0, 0.8333, 0.4422], ["Si", 0.0, 0.3333, 0.4422], ["C", 1.0, 0.5, 0.4283], ["C", 0.1667, 0.8333, 0.4283], ["C", 0.0, 0.0, 0.4283], ["C", 0.1667, 0.3333, 0.4283], ["C", 0.3333, 0.6667, 0.4283], ["C", 0.3333, 0.1667, 0.4283], ["C", 0.5, 0.5, 0.4283], ["C", 0.6667, 0.8333, 0.4283], ["C", 0.5, 1.0, 0.4283], ["C", 0.6667, 0.3333, 0.4283], ["C", 0.8333, 0.6667, 0.4283], ["C", 0.8333, 0.1667, 0.4283], ["Si", 1.0, 0.5, 0.3861], ["Si", 0.1667, 0.8333, 0.3861], ["Si", 0.0, 0.0, 0.3861], ["Si", 0.1667, 0.3333, 0.3861], ["Si", 0.3333, 0.6667, 0.3861], ["Si", 0.3333, 0.1667, 0.3861], ["Si", 0.5, 0.5, 0.3861], ["Si", 0.6667, 0.8333, 0.3861], ["Si", 0.5, 1.0, 0.3861], ["Si", 0.6667, 0.3333, 0.3861], ["Si", 0.8333, 0.6667, 0.3861], ["Si", 0.8333, 0.1667, 0.3861], ["C", 0.1667, 0.6667, 0.3721], ["C", 0.3333, 0.0, 0.3721], ["C", 0.1667, 0.1667, 0.3721], ["C", 0.3333, 0.5, 0.3721], ["C", 0.5, 0.8333, 0.3721], ["C", 0.5, 0.3333, 0.3721], ["C", 0.6667, 0.6667, 0.3721], ["C", 0.8333, 0.0, 0.3721], ["C", 0.6667, 0.1667, 0.3721], ["C", 0.8333, 0.5, 0.3721], ["C", 0.0, 0.8333, 0.3721], ["C", 0.0, 0.3333, 0.3721], ["H", 0.1667, 0.6667, 0.3482], ["H", 0.3333, 0.0, 0.3482], ["H", 0.1667, 0.1667, 0.3482], ["H", 0.3333, 0.5, 0.3482], ["H", 0.5, 0.8333, 0.3482], ["H", 0.5, 0.3333, 0.3482], ["H", 0.6667, 0.6667, 0.3482], ["H", 0.8333, 0.0, 0.3482], ["H", 0.6667, 0.1667, 0.3482], ["H", 0.8333, 0.5, 0.3482], ["H", 0.0, 0.8333, 0.3482], ["H", 0.0, 0.3333, 0.3482], ["Si", 0.0013, 0.502, 0.0009], ["Si", 0.1712, 0.8327, 0.0001], ["Si", 0.9979, 0.0012, 0.9983], ["Si", 0.1678, 0.3306, 0.9978], ["Si", 0.3332, 0.6628, 0.0002], ["Si", 0.3285, 0.1638, 0.9997], ["Si", 0.4996, 0.5002, 0.9984], ["Si", 0.6678, 0.8326, 0.9984], ["Si", 0.4991, 0.0034, 0.0006], ["Si", 0.6698, 0.3371, 0.0011], ["Si", 0.8316, 0.6663, 1.0], ["Si", 0.8304, 0.1634, 0.9991], ["C", 0.1679, 0.666, 0.0147], ["C", 0.3331, 0.0005, 0.0146], ["C", 0.1644, 0.1648, 0.014], ["C", 0.3332, 0.4972, 0.0136], ["C", 0.5009, 0.8346, 0.0125], ["C", 0.4988, 0.3323, 0.0128], ["C", 0.6663, 0.6668, 0.0137], ["C", 0.8318, 0.9989, 0.0134], ["C", 0.6672, 0.1682, 0.0141], ["C", 0.8348, 0.5026, 0.0145], ["C", 0.0009, 0.8334, 0.0122], ["C", 0.9992, 0.332, 0.0123], ["Si", 0.167, 0.6665, 0.0564], ["Si", 0.3331, 0.0002, 0.0563], ["Si", 0.1661, 0.1664, 0.0557], ["Si", 0.3332, 0.499, 0.0556], ["Si", 0.5004, 0.8336, 0.0555], ["Si", 0.4993, 0.3332, 0.0555], ["Si", 0.6665, 0.6668, 0.0558], ["Si", 0.8331, 0.9998, 0.0556], ["Si", 0.6668, 0.1668, 0.0562], ["Si", 0.8336, 0.5007, 0.0565], ["Si", 0.0002, 0.8337, 0.0554], ["Si", 0.0001, 0.3328, 0.0553], ["C", 0.1667, 0.5, 0.07], ["C", 0.3333, 0.8333, 0.07], ["C", 0.1667, 1.0, 0.07], ["C", 0.3333, 0.3333, 0.07], ["C", 0.5, 0.6667, 0.07], ["C", 0.5, 0.1667, 0.07], ["C", 0.6667, 0.5, 0.07], ["C", 0.8333, 0.8333, 0.07], ["C", 0.6667, 1.0, 0.07], ["C", 0.8333, 0.3333, 0.07], ["C", 0.0, 0.6667, 0.07], ["C", 0.0, 0.1667, 0.07], ["Si", 0.1667, 0.5, 0.1122], ["Si", 0.3333, 0.8333, 0.1122], ["Si", 0.1667, 1.0, 0.1122], ["Si", 0.3333, 0.3333, 0.1122], ["Si", 0.5, 0.6667, 0.1122], ["Si", 0.5, 0.1667, 0.1122], ["Si", 0.6667, 0.5, 0.1122], ["Si", 0.8333, 0.8333, 0.1122], ["Si", 0.6667, 1.0, 0.1122], ["Si", 0.8333, 0.3333, 0.1122], ["Si", 0.0, 0.6667, 0.1122], ["Si", 0.0, 0.1667, 0.1122], ["C", 0.1667, 0.6667, 0.1262], ["C", 0.3333, 0.0, 0.1262], ["C", 0.1667, 0.1667, 0.1262], ["C", 0.3333, 0.5, 0.1262], ["C", 0.5, 0.8333, 0.1262], ["C", 0.5, 0.3333, 0.1262], ["C", 0.6667, 0.6667, 0.1262], ["C", 0.8333, 0.0, 0.1262], ["C", 0.6667, 0.1667, 0.1262], ["C", 0.8333, 0.5, 0.1262], ["C", 0.0, 0.8333, 0.1262], ["C", 0.0, 0.3333, 0.1262], ["Si", 0.1667, 0.6667, 0.1683], ["Si", 0.3333, 0.0, 0.1683], ["Si", 0.1667, 0.1667, 0.1683], ["Si", 0.3333, 0.5, 0.1683], ["Si", 0.5, 0.8333, 0.1683], ["Si", 0.5, 0.3333, 0.1683], ["Si", 0.6667, 0.6667, 0.1683], ["Si", 0.8333, 0.0, 0.1683], ["Si", 0.6667, 0.1667, 0.1683], ["Si", 0.8333, 0.5, 0.1683], ["Si", 0.0, 0.8333, 0.1683], ["Si", 0.0, 0.3333, 0.1683], ["C", 1.0, 0.5, 0.1822], ["C", 0.1667, 0.8333, 0.1822], ["C", 0.0, 0.0, 0.1822], ["C", 0.1667, 0.3333, 0.1822], ["C", 0.3333, 0.6667, 0.1822], ["C", 0.3333, 0.1667, 0.1822], ["C", 0.5, 0.5, 0.1822], ["C", 0.6667, 0.8333, 0.1822], ["C", 0.5, 1.0, 0.1822], ["C", 0.6667, 0.3333, 0.1822], ["C", 0.8333, 0.6667, 0.1822], ["C", 0.8333, 0.1667, 0.1822], ["Si", 1.0, 0.5, 0.2244], ["Si", 0.1667, 0.8333, 0.2244], ["Si", 0.0, 0.0, 0.2244], ["Si", 0.1667, 0.3333, 0.2244], ["Si", 0.3333, 0.6667, 0.2244], ["Si", 0.3333, 0.1667, 0.2244], ["Si", 0.5, 0.5, 0.2244], ["Si", 0.6667, 0.8333, 0.2244], ["Si", 0.5, 1.0, 0.2244], ["Si", 0.6667, 0.3333, 0.2244], ["Si", 0.8333, 0.6667, 0.2244], ["Si", 0.8333, 0.1667, 0.2244], ["C", 0.1667, 0.6667, 0.2384], ["C", 0.3333, 0.0, 0.2384], ["C", 0.1667, 0.1667, 0.2384], ["C", 0.3333, 0.5, 0.2384], ["C", 0.5, 0.8333, 0.2384], ["C", 0.5, 0.3333, 0.2384], ["C", 0.6667, 0.6667, 0.2384], ["C", 0.8333, 0.0, 0.2384], ["C", 0.6667, 0.1667, 0.2384], ["C", 0.8333, 0.5, 0.2384], ["C", 0.0, 0.8333, 0.2384], ["C", 0.0, 0.3333, 0.2384], ["H", 0.1667, 0.6667, 0.2622], ["H", 0.3333, 0.0, 0.2622], ["H", 0.1667, 0.1667, 0.2622], ["H", 0.3333, 0.5, 0.2622], ["H", 0.5, 0.8333, 0.2622], ["H", 0.5, 0.3333, 0.2622], ["H", 0.6667, 0.6667, 0.2622], ["H", 0.8333, 0.0, 0.2622], ["H", 0.6667, 0.1667, 0.2622], ["H", 0.8333, 0.5, 0.2622], ["H", 0.0, 0.8333, 0.2622], ["H", 0.0, 0.3333, 0.2622], ["O", 0.3182, 0.3388, 0.6917], ["O", 0.501, 0.0009, 0.6469], ["O", 0.3203, 0.0787, 0.8007], ["Ga", 0.5482, 0.4658, 0.8292], ["O", 0.0083, 0.1581, 0.9119], ["Ga", 0.1497, 0.155, 0.9405], ["O", 0.644, 0.3232, 0.6475], ["O", 0.284, 0.2956, 0.9029], ["Ga", 0.7086, 0.7752, 0.8735], ["O", 0.5267, 0.0145, 0.8633], ["O", 0.6767, 0.327, 0.7465], ["O", 0.7107, 0.1357, 0.9112], ["Ga", 0.8257, 0.0568, 0.928], ["O", 0.803, 0.1494, 0.9626], ["Ga", 0.3205, 0.0172, 0.673], ["O", 0.0045, 0.5215, 0.9641], ["Ga", 0.3292, 0.9973, 0.9398], ["O", 0.3141, 0.7143, 0.7491], ["Ga", 0.5184, 0.8844, 0.8924], ["O", 0.0033, 0.6834, 0.6989], ["Ga", 0.3397, 0.8866, 0.7339], ["O", 0.3789, 0.4689, 0.8236], ["O", 0.1151, 0.2311, 0.779], ["O", 0.3446, 0.6756, 0.6474], ["O", 0.8185, 0.8573, 0.7], ["O", 0.3219, 0.6508, 0.9642], ["O", 0.1727, 0.8843, 0.745], ["Ga", 0.148, 0.1624, 0.6689], ["O", 0.9105, 0.8451, 0.8724], ["O", 0.4851, 0.4947, 0.6482], ["O", 0.9388, 0.6077, 0.8618], ["O", 0.172, 0.032, 0.6944], ["O", 0.8167, 0.6524, 0.9623], ["O", 0.1801, 0.0016, 0.9156], ["Zr", 0.7575, 0.7438, 0.7899], ["Ga", 0.6425, 0.1872, 0.9431], ["Ga", 0.7578, 0.5381, 0.8803], ["O", 0.1745, 0.5267, 0.6911], ["O", 0.5099, 0.5096, 0.9623], ["O", 0.6986, 0.8999, 0.9033], ["Ga", 0.7018, 0.6953, 0.6756], ["O", 0.0095, 0.1893, 0.6975], ["Zr", 0.0766, 0.8266, 0.8807], ["O", 0.6557, 0.5242, 0.6973], ["O", 0.8451, 0.3091, 0.8577], ["O", 0.66, 0.018, 0.6928], ["Ga", 0.1535, 0.9345, 0.7839], ["Ga", 0.4357, 0.6406, 0.7397], ["O", 0.3096, 0.1446, 0.9631], ["Ga", 0.3359, 0.516, 0.6738], ["Zr", 0.9953, 0.8508, 0.719], ["Ga", 0.9395, 0.0584, 0.7775], ["O", 0.5013, 0.0191, 0.7521], ["O", 0.6907, 0.6652, 0.8335], ["Ga", 0.1509, 0.6414, 0.7757], ["Ga", 0.1388, 0.3372, 0.895], ["O", 0.4974, 0.0271, 0.9637], ["O", 0.4867, 0.1766, 0.6906], ["Ga", 0.6567, 0.1827, 0.676], ["Zr", 0.2131, 0.2335, 0.7343], ["O", 0.3214, 0.451, 0.7515], ["Ga", 0.5103, 0.8492, 0.6735], ["Zr", 0.659, 0.2244, 0.876], ["O", 0.4767, 0.1584, 0.9125], ["Zr", 0.3252, 0.6334, 0.8409], ["Zr", 0.5201, 0.221, 0.7753], ["Ga", 0.005, 0.4773, 0.8695], ["O", 0.9899, 0.5361, 0.7542], ["O", 0.3565, 0.8452, 0.9153], ["O", 0.0035, 0.0236, 0.6459], ["O", 0.1967, 0.8332, 0.9639], ["O", 0.7716, 0.9408, 0.8027], ["O", 0.3589, 0.1997, 0.7474], ["O", 0.3157, 0.1619, 0.6456], ["O", 0.258, 0.0181, 0.8604], ["O", 0.6427, 0.8122, 0.6485], ["Ga", 0.1468, 0.6831, 0.6751], ["O", 0.4416, 0.8136, 0.8122], ["O", 0.1702, 0.3173, 0.9621], ["O", 0.9902, 0.0096, 0.9621], ["O", 0.7929, 0.0554, 0.7521], ["O", 0.7693, 0.4159, 0.9084], ["O", 0.5962, 0.3808, 0.8603], ["O", 0.0239, 0.0336, 0.741], ["O", 0.6798, 0.6309, 0.9028], ["O", 0.694, 0.3514, 0.9643], ["O", 0.1923, 0.5373, 0.8022], ["O", 0.8208, 0.3423, 0.6963], ["Zr", 0.9878, 0.35, 0.6767], ["O", 0.5725, 0.101, 0.8064], ["Ga", 0.8641, 0.53, 0.9407], ["Ga", 0.5139, 0.3598, 0.6781], ["O", 0.2381, 0.7505, 0.8571], ["O", 0.9746, 0.9051, 0.7929], ["O", 0.5884, 0.4204, 0.7934], ["O", 0.0203, 0.5211, 0.6463], ["O", 0.4826, 0.6766, 0.698], ["Ga", 0.2518, 0.4103, 0.7916], ["Ga", 0.3213, 0.1542, 0.8911], ["Ga", 0.8221, 0.0284, 0.7126], ["O", 0.3335, 0.8566, 0.6926], ["O", 0.18, 0.7927, 0.8008], ["O", 0.1531, 0.4347, 0.8585], ["O", 0.8396, 0.6954, 0.7501], ["O", 0.1856, 0.8415, 0.6473], ["O", 0.5042, 0.7267, 0.8687], ["Ga", 0.6567, 0.6625, 0.9431], ["O", 0.0226, 0.6899, 0.9173], ["O", 0.8199, 0.6807, 0.6472], ["Zr", 0.3642, 0.9495, 0.8294], ["O", 0.591, 0.7425, 0.7656], ["Zr", 0.8262, 0.5025, 0.7296], ["Zr", 0.1905, 0.6609, 0.9348], ["Zr", 0.6012, 0.9509, 0.7829], ["O", 0.1627, 0.3371, 0.6464], ["O", 0.6759, 0.8272, 0.9616], ["O", 0.0947, 0.4808, 0.9083], ["O", 0.8318, 0.2003, 0.6465]]}, "structure_after_r2scan": {"lattice_angstrom": [[9.228, 5.328, 0.0], [-9.228, 5.328, 0.0], [0.0, 0.0, 44.891]], "sites_fractional": [["Si", 0.0018, 0.503, 0.6103], ["Si", 0.1678, 0.834, 0.6107], ["Si", 0.9991, 0.0015, 0.6108], ["Si", 0.1653, 0.3325, 0.6093], ["Si", 0.3342, 0.6679, 0.6103], ["Si", 0.3308, 0.1655, 0.609], ["Si", 0.4979, 0.4985, 0.6108], ["Si", 0.6634, 0.8289, 0.6116], ["Si", 0.5004, 0.0002, 0.6098], ["Si", 0.6637, 0.3325, 0.6112], ["Si", 0.8305, 0.6683, 0.6121], ["Si", 0.8312, 0.1691, 0.6105], ["C", 0.168, 0.6683, 0.5965], ["C", 0.3336, 0.0001, 0.5963], ["C", 0.1657, 0.1673, 0.5956], ["C", 0.3325, 0.5005, 0.5968], ["C", 0.5001, 0.8335, 0.5967], ["C", 0.4985, 0.3336, 0.5966], ["C", 0.6639, 0.665, 0.5967], ["C", 0.8297, 0.999, 0.5978], ["C", 0.6652, 0.1674, 0.5964], ["C", 0.8325, 0.5007, 0.5979], ["C", 0.9999, 0.8336, 0.5975], ["C", 0.9994, 0.3341, 0.5964], ["Si", 0.1669, 0.667, 0.5544], ["Si", 0.3332, 0.9998, 0.5543], ["Si", 0.1663, 0.1667, 0.5541], ["Si", 0.3334, 0.5002, 0.5544], ["Si", 0.5002, 0.8333, 0.5545], ["Si", 0.5, 0.3337, 0.5544], ["Si", 0.6662, 0.6663, 0.5547], ["Si", 0.8322, 0.9994, 0.555], ["Si", 0.6664, 0.1668, 0.5544], ["Si", 0.8331, 0.5001, 0.5551], ["Si", 0.9999, 0.8331, 0.555], ["Si", 0.9997, 0.3333, 0.5543], ["C", 0.1667, 0.5, 0.5405], ["C", 0.3333, 0.8333, 0.5405], ["C", 0.1667, 1.0, 0.5405], ["C", 0.3333, 0.3333, 0.5405], ["C", 0.5, 0.6667, 0.5405], ["C", 0.5, 0.1667, 0.5405], ["C", 0.6667, 0.5, 0.5405], ["C", 0.8333, 0.8333, 0.5405], ["C", 0.6667, 1.0, 0.5405], ["C", 0.8333, 0.3333, 0.5405], ["C", 0.0, 0.6667, 0.5405], ["C", 0.0, 0.1667, 0.5405], ["Si", 0.1667, 0.5, 0.4983], ["Si", 0.3333, 0.8333, 0.4983], ["Si", 0.1667, 1.0, 0.4983], ["Si", 0.3333, 0.3333, 0.4983], ["Si", 0.5, 0.6667, 0.4983], ["Si", 0.5, 0.1667, 0.4983], ["Si", 0.6667, 0.5, 0.4983], ["Si", 0.8333, 0.8333, 0.4983], ["Si", 0.6667, 1.0, 0.4983], ["Si", 0.8333, 0.3333, 0.4983], ["Si", 0.0, 0.6667, 0.4983], ["Si", 0.0, 0.1667, 0.4983], ["C", 0.1667, 0.6667, 0.4842], ["C", 0.3333, 0.0, 0.4842], ["C", 0.1667, 0.1667, 0.4842], ["C", 0.3333, 0.5, 0.4842], ["C", 0.5, 0.8333, 0.4842], ["C", 0.5, 0.3333, 0.4842], ["C", 0.6667, 0.6667, 0.4842], ["C", 0.8333, 0.0, 0.4842], ["C", 0.6667, 0.1667, 0.4842], ["C", 0.8333, 0.5, 0.4842], ["C", 0.0, 0.8333, 0.4842], ["C", 0.0, 0.3333, 0.4842], ["Si", 0.1667, 0.6667, 0.4422], ["Si", 0.3333, 0.0, 0.4422], ["Si", 0.1667, 0.1667, 0.4422], ["Si", 0.3333, 0.5, 0.4422], ["Si", 0.5, 0.8333, 0.4422], ["Si", 0.5, 0.3333, 0.4422], ["Si", 0.6667, 0.6667, 0.4422], ["Si", 0.8333, 0.0, 0.4422], ["Si", 0.6667, 0.1667, 0.4422], ["Si", 0.8333, 0.5, 0.4422], ["Si", 0.0, 0.8333, 0.4422], ["Si", 0.0, 0.3333, 0.4422], ["C", 1.0, 0.5, 0.4283], ["C", 0.1667, 0.8333, 0.4283], ["C", 0.0, 0.0, 0.4283], ["C", 0.1667, 0.3333, 0.4283], ["C", 0.3333, 0.6667, 0.4283], ["C", 0.3333, 0.1667, 0.4283], ["C", 0.5, 0.5, 0.4283], ["C", 0.6667, 0.8333, 0.4283], ["C", 0.5, 1.0, 0.4283], ["C", 0.6667, 0.3333, 0.4283], ["C", 0.8333, 0.6667, 0.4283], ["C", 0.8333, 0.1667, 0.4283], ["Si", 1.0, 0.5, 0.3861], ["Si", 0.1667, 0.8333, 0.3861], ["Si", 0.0, 0.0, 0.3861], ["Si", 0.1667, 0.3333, 0.3861], ["Si", 0.3333, 0.6667, 0.3861], ["Si", 0.3333, 0.1667, 0.3861], ["Si", 0.5, 0.5, 0.3861], ["Si", 0.6667, 0.8333, 0.3861], ["Si", 0.5, 1.0, 0.3861], ["Si", 0.6667, 0.3333, 0.3861], ["Si", 0.8333, 0.6667, 0.3861], ["Si", 0.8333, 0.1667, 0.3861], ["C", 0.1667, 0.6667, 0.3721], ["C", 0.3333, 0.0, 0.3721], ["C", 0.1667, 0.1667, 0.3721], ["C", 0.3333, 0.5, 0.3721], ["C", 0.5, 0.8333, 0.3721], ["C", 0.5, 0.3333, 0.3721], ["C", 0.6667, 0.6667, 0.3721], ["C", 0.8333, 0.0, 0.3721], ["C", 0.6667, 0.1667, 0.3721], ["C", 0.8333, 0.5, 0.3721], ["C", 0.0, 0.8333, 0.3721], ["C", 0.0, 0.3333, 0.3721], ["H", 0.1667, 0.6667, 0.3482], ["H", 0.3333, 0.0, 0.3482], ["H", 0.1667, 0.1667, 0.3482], ["H", 0.3333, 0.5, 0.3482], ["H", 0.5, 0.8333, 0.3482], ["H", 0.5, 0.3333, 0.3482], ["H", 0.6667, 0.6667, 0.3482], ["H", 0.8333, 0.0, 0.3482], ["H", 0.6667, 0.1667, 0.3482], ["H", 0.8333, 0.5, 0.3482], ["H", 0.0, 0.8333, 0.3482], ["H", 0.0, 0.3333, 0.3482], ["Si", 0.0018, 0.5007, 0.0013], ["Si", 0.1722, 0.8312, 0.0], ["Si", 0.9976, 0.9998, 0.999], ["Si", 0.1694, 0.3297, 0.9981], ["Si", 0.3328, 0.6613, 0.0007], ["Si", 0.3287, 0.1617, 0.9995], ["Si", 0.5017, 0.503, 0.9977], ["Si", 0.6699, 0.8339, 1.0], ["Si", 0.4998, 0.0025, 0.001], ["Si", 0.6694, 0.3347, 0.0011], ["Si", 0.8317, 0.665, 0.9998], ["Si", 0.8321, 0.1644, 0.0002], ["C", 0.168, 0.6651, 0.015], ["C", 0.3335, 0.9995, 0.0146], ["C", 0.1651, 0.1635, 0.0139], ["C", 0.3344, 0.4965, 0.0137], ["C", 0.501, 0.8337, 0.0128], ["C", 0.4989, 0.3325, 0.012], ["C", 0.6676, 0.6668, 0.0139], ["C", 0.8335, 0.9999, 0.0142], ["C", 0.6676, 0.1672, 0.0146], ["C", 0.8345, 0.5013, 0.0145], ["C", 0.0015, 0.8324, 0.0119], ["C", 0.0011, 0.332, 0.0127], ["Si", 0.1669, 0.6664, 0.0564], ["Si", 0.3331, 0.9999, 0.0563], ["Si", 0.1663, 0.1661, 0.0557], ["Si", 0.3334, 0.4987, 0.0556], ["Si", 0.5002, 0.8333, 0.0557], ["Si", 0.4991, 0.3332, 0.0552], ["Si", 0.6666, 0.6665, 0.0559], ["Si", 0.8336, 0.0001, 0.0561], ["Si", 0.6668, 0.1667, 0.0564], ["Si", 0.8335, 0.5006, 0.0563], ["Si", 0.0003, 0.8333, 0.0553], ["Si", 0.0006, 0.3329, 0.0555], ["C", 0.1667, 0.5, 0.07], ["C", 0.3333, 0.8333, 0.07], ["C", 0.1667, 1.0, 0.07], ["C", 0.3333, 0.3333, 0.07], ["C", 0.5, 0.6667, 0.07], ["C", 0.5, 0.1667, 0.07], ["C", 0.6667, 0.5, 0.07], ["C", 0.8333, 0.8333, 0.07], ["C", 0.6667, 1.0, 0.07], ["C", 0.8333, 0.3333, 0.07], ["C", 0.0, 0.6667, 0.07], ["C", 0.0, 0.1667, 0.07], ["Si", 0.1667, 0.5, 0.1122], ["Si", 0.3333, 0.8333, 0.1122], ["Si", 0.1667, 1.0, 0.1122], ["Si", 0.3333, 0.3333, 0.1122], ["Si", 0.5, 0.6667, 0.1122], ["Si", 0.5, 0.1667, 0.1122], ["Si", 0.6667, 0.5, 0.1122], ["Si", 0.8333, 0.8333, 0.1122], ["Si", 0.6667, 1.0, 0.1122], ["Si", 0.8333, 0.3333, 0.1122], ["Si", 0.0, 0.6667, 0.1122], ["Si", 0.0, 0.1667, 0.1122], ["C", 0.1667, 0.6667, 0.1262], ["C", 0.3333, 0.0, 0.1262], ["C", 0.1667, 0.1667, 0.1262], ["C", 0.3333, 0.5, 0.1262], ["C", 0.5, 0.8333, 0.1262], ["C", 0.5, 0.3333, 0.1262], ["C", 0.6667, 0.6667, 0.1262], ["C", 0.8333, 0.0, 0.1262], ["C", 0.6667, 0.1667, 0.1262], ["C", 0.8333, 0.5, 0.1262], ["C", 0.0, 0.8333, 0.1262], ["C", 0.0, 0.3333, 0.1262], ["Si", 0.1667, 0.6667, 0.1683], ["Si", 0.3333, 0.0, 0.1683], ["Si", 0.1667, 0.1667, 0.1683], ["Si", 0.3333, 0.5, 0.1683], ["Si", 0.5, 0.8333, 0.1683], ["Si", 0.5, 0.3333, 0.1683], ["Si", 0.6667, 0.6667, 0.1683], ["Si", 0.8333, 0.0, 0.1683], ["Si", 0.6667, 0.1667, 0.1683], ["Si", 0.8333, 0.5, 0.1683], ["Si", 0.0, 0.8333, 0.1683], ["Si", 0.0, 0.3333, 0.1683], ["C", 1.0, 0.5, 0.1822], ["C", 0.1667, 0.8333, 0.1822], ["C", 0.0, 0.0, 0.1822], ["C", 0.1667, 0.3333, 0.1822], ["C", 0.3333, 0.6667, 0.1822], ["C", 0.3333, 0.1667, 0.1822], ["C", 0.5, 0.5, 0.1822], ["C", 0.6667, 0.8333, 0.1822], ["C", 0.5, 1.0, 0.1822], ["C", 0.6667, 0.3333, 0.1822], ["C", 0.8333, 0.6667, 0.1822], ["C", 0.8333, 0.1667, 0.1822], ["Si", 1.0, 0.5, 0.2244], ["Si", 0.1667, 0.8333, 0.2244], ["Si", 0.0, 0.0, 0.2244], ["Si", 0.1667, 0.3333, 0.2244], ["Si", 0.3333, 0.6667, 0.2244], ["Si", 0.3333, 0.1667, 0.2244], ["Si", 0.5, 0.5, 0.2244], ["Si", 0.6667, 0.8333, 0.2244], ["Si", 0.5, 1.0, 0.2244], ["Si", 0.6667, 0.3333, 0.2244], ["Si", 0.8333, 0.6667, 0.2244], ["Si", 0.8333, 0.1667, 0.2244], ["C", 0.1667, 0.6667, 0.2384], ["C", 0.3333, 0.0, 0.2384], ["C", 0.1667, 0.1667, 0.2384], ["C", 0.3333, 0.5, 0.2384], ["C", 0.5, 0.8333, 0.2384], ["C", 0.5, 0.3333, 0.2384], ["C", 0.6667, 0.6667, 0.2384], ["C", 0.8333, 0.0, 0.2384], ["C", 0.6667, 0.1667, 0.2384], ["C", 0.8333, 0.5, 0.2384], ["C", 0.0, 0.8333, 0.2384], ["C", 0.0, 0.3333, 0.2384], ["H", 0.1667, 0.6667, 0.2622], ["H", 0.3333, 0.0, 0.2622], ["H", 0.1667, 0.1667, 0.2622], ["H", 0.3333, 0.5, 0.2622], ["H", 0.5, 0.8333, 0.2622], ["H", 0.5, 0.3333, 0.2622], ["H", 0.6667, 0.6667, 0.2622], ["H", 0.8333, 0.0, 0.2622], ["H", 0.6667, 0.1667, 0.2622], ["H", 0.8333, 0.5, 0.2622], ["H", 0.0, 0.8333, 0.2622], ["H", 0.0, 0.3333, 0.2622], ["O", 0.3219, 0.3266, 0.6918], ["O", 0.502, 0.9968, 0.6471], ["O", 0.3263, 0.0538, 0.8007], ["Ga", 0.555, 0.4432, 0.8295], ["O", 0.0005, 0.1429, 0.9138], ["Ga", 0.1539, 0.1521, 0.9407], ["O", 0.6454, 0.3182, 0.6475], ["O", 0.2751, 0.2707, 0.9035], ["Ga", 0.7122, 0.7492, 0.8735], ["O", 0.5304, 0.988, 0.8634], ["O", 0.6847, 0.3121, 0.747], ["O", 0.6879, 0.0822, 0.9127], ["Ga", 0.8278, 0.0217, 0.9345], ["O", 0.8088, 0.1494, 0.9634], ["Ga", 0.3287, 0.0088, 0.6723], ["O", 0.0048, 0.5168, 0.9646], ["Ga", 0.3345, 0.9887, 0.9396], ["O", 0.3213, 0.6945, 0.749], ["Ga", 0.5336, 0.8734, 0.8958], ["O", 0.0116, 0.6693, 0.6987], ["Ga", 0.3435, 0.8657, 0.7336], ["O", 0.3849, 0.4463, 0.825], ["O", 0.1239, 0.2143, 0.7787], ["O", 0.343, 0.6701, 0.6478], ["O", 0.8208, 0.8432, 0.7005], ["O", 0.321, 0.6453, 0.9649], ["O", 0.176, 0.8624, 0.7445], ["Ga", 0.1548, 0.1537, 0.6685], ["O", 0.9141, 0.8319, 0.8718], ["O", 0.4875, 0.4903, 0.6483], ["O", 0.938, 0.5847, 0.8631], ["O", 0.1786, 0.0217, 0.6943], ["O", 0.8158, 0.6491, 0.9621], ["O", 0.1804, 0.982, 0.9153], ["Zr", 0.7667, 0.7267, 0.7895], ["Ga", 0.659, 0.1796, 0.9436], ["Ga", 0.7579, 0.5047, 0.8819], ["O", 0.1793, 0.5144, 0.6914], ["O", 0.5161, 0.523, 0.9617], ["O", 0.7022, 0.8549, 0.909], ["Ga", 0.6975, 0.6821, 0.6759], ["O", 0.0126, 0.1766, 0.698], ["Zr", 0.076, 0.8084, 0.8807], ["O", 0.6582, 0.512, 0.6976], ["O", 0.8488, 0.2842, 0.8613], ["O", 0.6628, 0.0072, 0.6927], ["Ga", 0.1591, 0.9125, 0.7833], ["Ga", 0.4437, 0.6217, 0.7394], ["O", 0.3056, 0.1353, 0.9629], ["Ga", 0.3385, 0.5045, 0.6733], ["Zr", 0.0012, 0.8368, 0.7174], ["Ga", 0.9484, 0.0411, 0.7772], ["O", 0.5061, 0.9955, 0.7522], ["O", 0.6953, 0.6427, 0.8328], ["Ga", 0.1576, 0.6192, 0.7756], ["Ga", 0.1314, 0.3162, 0.8953], ["O", 0.5013, 0.028, 0.9642], ["O", 0.4929, 0.1672, 0.6906], ["Ga", 0.6619, 0.1735, 0.6749], ["Zr", 0.2213, 0.2155, 0.7341], ["O", 0.334, 0.4327, 0.7522], ["Ga", 0.5122, 0.8407, 0.6729], ["Zr", 0.6565, 0.1939, 0.877], ["O", 0.4765, 0.1447, 0.9111], ["Zr", 0.334, 0.6143, 0.8416], ["Zr", 0.5259, 0.1969, 0.7748], ["Ga", 0.0094, 0.4592, 0.8698], ["O", 0.995, 0.5144, 0.7544], ["O", 0.3616, 0.831, 0.916], ["O", 0.0055, 0.0178, 0.6464], ["O", 0.2003, 0.8276, 0.964], ["O", 0.78, 0.9233, 0.8023], ["O", 0.3627, 0.1767, 0.7477], ["O", 0.3201, 0.1567, 0.6459], ["O", 0.2597, 0.9952, 0.86], ["O", 0.6426, 0.8063, 0.6485], ["Ga", 0.1551, 0.6726, 0.6738], ["O", 0.4491, 0.7918, 0.8128], ["O", 0.1739, 0.314, 0.9624], ["O", 0.9865, 0.0075, 0.9623], ["O", 0.8002, 0.038, 0.752], ["O", 0.7742, 0.3865, 0.9107], ["O", 0.601, 0.3548, 0.8607], ["O", 0.0341, 0.0156, 0.7415], ["O", 0.6857, 0.6047, 0.9025], ["O", 0.6949, 0.3435, 0.9644], ["O", 0.2037, 0.5191, 0.8024], ["O", 0.8245, 0.3302, 0.6962], ["Zr", 0.9929, 0.3389, 0.677], ["O", 0.5799, 0.0794, 0.8067], ["Ga", 0.86, 0.5198, 0.9418], ["Ga", 0.519, 0.3494, 0.6774], ["O", 0.2409, 0.726, 0.857], ["O", 0.9829, 0.8875, 0.7935], ["O", 0.5882, 0.39, 0.7942], ["O", 0.0235, 0.5119, 0.6467], ["O", 0.4889, 0.664, 0.6976], ["Ga", 0.2626, 0.3912, 0.792], ["Ga", 0.318, 0.1331, 0.8904], ["Ga", 0.8242, 0.0156, 0.7119], ["O", 0.3399, 0.8446, 0.6923], ["O", 0.1846, 0.7697, 0.8007], ["O", 0.1554, 0.4151, 0.8589], ["O", 0.8479, 0.6799, 0.75], ["O", 0.1889, 0.8359, 0.6475], ["O", 0.5148, 0.7144, 0.8699], ["Ga", 0.6636, 0.6725, 0.941], ["O", 0.0187, 0.6755, 0.9178], ["O", 0.8196, 0.6745, 0.6477], ["Zr", 0.3678, 0.9252, 0.8295], ["O", 0.5969, 0.7227, 0.7658], ["Zr", 0.8331, 0.4874, 0.7297], ["Zr", 0.1906, 0.6498, 0.935], ["Zr", 0.6075, 0.9303, 0.7831], ["O", 0.1665, 0.3307, 0.6467], ["O", 0.6896, 0.8373, 0.9633], ["O", 0.1004, 0.4686, 0.9086], ["O", 0.8306, 0.1931, 0.6468]]}, "definitions": "The barrier for holes is the channel's valence edge less the insulator's, and that for electrons is the insulator's conduction edge less the channel's. By our own rule, the glass's valence edge passes over one filled level for every 20 anions, which in oxides usually puts it 0.2 to 0.7 eV under the highest, and with nitrogen can put it further. Its conduction edge passes over up to as many empty levels that are spread over fewer than ten atoms.", "run_times": ["r²SCAN and HSE06 on the channel's crystal (8 atoms): 8 s on 16 vCPUs (Intel Xeon).", "melt, quench and vibrations of the glass with PET-MAD, 6 runs (114 atoms): 2,698 to 2,878 s each on 4 vCPUs (AMD EPYC).", "r²SCAN relaxation of the glass in the DFT code, 6 runs (114 atoms): 90 to 799 s each on 16 vCPUs (AMD EPYC, Intel Xeon).", "levels of the glass in the DFT code, once with HSE06 and twice with dielectric-dependent PBE0, 6 runs (114 atoms): 331 to 737 s each on 16 vCPUs (AMD EPYC, Intel Xeon).", "melt and quench of the insulator on the channel with PET-MAD, 10 runs (286 atoms): 660 to 1,537 s each on 16 vCPUs (AMD EPYC, Intel Xeon).", "r²SCAN relaxation of the stack in the DFT code, 10 runs (382 atoms): 188 to 759 s each on 16 vCPUs (AMD EPYC, Intel Xeon)."]}